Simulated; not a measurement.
{"formula": "ScAuGe", "space_group": "P-6m2", "property": "Mössbauer parameters", "of": {"nucleus": "197Au"}, "method": {"name": "r²SCAN", "program": "dft", "known_error": "Those of linear gold(I) were 11 to 38% too small, and those of square-planar gold(III) up to 1.9 mm/s off, most of all where the measured one is near zero."}, "notes": ["Spin–orbit coupling is left out, which can move the gradients at and beside Au. In our tests it moved some heavy elements' by next to nothing, and Bi's in Bi₂Se₃ by over half.", "The line was fitted to shifts from −1.47 to +2.45 mm/s, so one outside that range may be further off."], "caution": "The crystal's structure or ground state is in some doubt; see the notes after the results.", "structure": {"cell": {"a": 4.3, "c": 6.974}, "sites": [["Sc", "1a", 0, 0, 0], ["Sc", "1b", 0, 0, 0.5], ["Au", "2h", "1/3", "2/3", 0.2056], ["Ge", "2i", "2/3", "1/3", 0.2978]], "relaxed_in": "r²SCAN", "starting_structure": "a calculated one from the Alexandria database"}, "values": {"sites": {"Au": {"isomer_shift_mm_per_s": null, "quadrupole_splitting_mm_per_s": 0.05, "Vzz_1e21_V_per_m2": 0.42, "asymmetry": 0, "Vzz_axis": "along c (towards a neighbouring Au)"}}}, "ground_state": {"method": "r²SCAN", "program": "dft", "energy_above_hull_meV_per_atom": 17, "magnetic_order": "none"}, "notes_on_the_results": {"notes": ["The parameters are for atoms at rest. Velocities are for the γ ray of 77.3 keV. The splitting has the sign of eQVzz, for the ground level's tabulated quadrupole moment Q of +547 mb (Stone, IAEA, INDC(NDS)-0833, 2021).", "At Au the isomer shift comes out as +3.47 mm/s.", "By Löwdin's projections in the DFT code, Au's d orbitals hold 9.55 electrons, and dxy + dx²−y² − (dxz + dyz)/2 − dz² is −0.07, with z along the axis of Vzz. These counts move charge from anions to cations, so they compare only between sites with like neighbours, and to about 0.03 electron. A positive imbalance makes Vzz more positive, but uneven p orbitals, which aren't counted, often outweigh it.", "The isomer shift is against a source in Pt, from the density at the nucleus by a straight line that is fitted to the measured shifts of 12 sites. It misses those by nearly a fifth of their range, so the shift isn't given as a value.", "The remaining notes are on the crystal's structure and ground state.", "The crystal lies 17 meV per atom above another structure of this formula, a measured one (COD 1510169) in space group P6_3mc.", "Spin–orbit coupling takes the ground state's density of states at the Fermi level from 0.13 to 0.16 per eV per atom."]}, "run_times": {"this_property": ["r²SCAN single point with electric field gradients (6 atoms, 4,332 k-points): 1.7 min on 4 vCPUs (Intel Xeon).", "r²SCAN single point with electric field gradients on a coarser k-mesh as a check (6 atoms, 2,025 k-points): 20 s on 4 vCPUs (Intel Xeon).", "r²SCAN single point (6 atoms, 1,008 k-points): 29 s on 4 vCPUs (Intel Xeon).", "Together these used 10 vCPU-minutes."]}}